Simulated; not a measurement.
{"subject": "Diffusion of one Mo adatom at a close-packed step, with Ge in every second site of its edge, of Mo(110)", "series": ["Mo adatoms at a close-packed step of Mo(110), with a solute in its edge, in which the solute changes"], "substrate": "The cell has Mo₇₈Ge₂ and one adatom, in 10.89 × 11.76 Å at 90°, and is 24.7 Å high. It was cut from the bcc crystal (a = 3.143 Å in r²SCAN+rVV10), with close-packed rows along x, and its lowest 40 atoms are held. The slab is the vicinal (5 4 1) face, whose straight steps have no kinks and lie only four or five rows apart. The added element's arrangement is a chosen model, and wasn't compared with others, such as mixed, clustered or misfitted ones. The clean slab was relaxed in each semilocal method, also from one random shake, which found nothing lower by over 0.02 eV. No other reconstruction was tried, whatever the real face does.", "method": {"r²SCAN+rVV10": "Plane-wave PAW in the DFT code, with a cutoff of 450 eV (the middle of a smooth one), 3 × 3 k-points centred on Γ, Gaussian smearing of 0.15 eV extrapolated to zero, and a dipole correction. Spin is collinear, with a free moment. Each site and saddle is converged to 0.03 eV/Å on DFT's own forces, and each saddle's DFT curvature along its path is negative or nearly zero, unless a doubt says otherwise. Forces had an SCF tolerance of 1e-6 eV an atom, which is looser than the default. Each energy had the default, and the program's search for lower electronic states. In a magnetic slab that search keeps the order of the slab's moments.", "PBEsol": "Converged in the same way at its own lattice constant (-0.4%), with a cutoff of 420 eV. r²SCAN+rVV10's points didn't give its barriers, so it had a search of its own, from those paths.", "RPBE": "Converged in the same way at its own lattice constant (+1.0%), with a cutoff of 420 eV. r²SCAN+rVV10's points didn't give its barriers, so it had a search of its own, from those paths.", "search": "The learned potential PET-MAD-S v1.6.0 and then PET-OMAD-S v1.0.0, corrected to this case's 79 r²SCAN+rVV10 points, proposed the structures. From 35 unlike places it found 8 sites and traced 14 paths between sites, and 6 exchanges with one surface atom, of which DFT followed the lowest if it came within about 0.6 eV of the hops. Every energy here is DFT's, but which sites a saddle joins, and the stability of each point in other directions, rest on that corrected potential.", "left_out": "The energies have no zero-point or thermal part, and no spin–orbit coupling. The cell is neutral, and the surface has no defects but those named."}, "known_errors": ["Against 5 measured barriers along steps, r²SCAN+rVV10's median error is 35% (0.27 eV), and against 10 measured Ehrlich–Schwoebel barriers it is 0.15 eV (120% of their mean size), with 0.68 eV the worst. PBEsol's are 39% and 136%, and RPBE's 30% and 98%. Always guessing the median measured value would err by 18% and 0.05 eV (44%), so both miss our marks. It was noticed afterwards that one measured descent probably counts from a trap at the step's brink. Counted so, r²SCAN+rVV10's median error falls to 0.10 eV (85%), which still misses. Real steps have kinks, at which descent can be easier. On flat faces, mostly of metals, r²SCAN+rVV10's barriers have a median error of 26% against 87 measurements, which misses our mark of 20%.", "Against 26 measured adsorption energies of metal atoms, nearly all on metals, r²SCAN+rVV10's median error is 26% (0.53 eV; always guessing the measured median gives 15%), and it binds too strongly in 21. That misses our mark of 10%.", "A harder search from other starts, begun on another potential, was made for 7 random cases of this sort (1 slower one had not ended, and may do worse). It changed none of 27 barriers by over 0.03 eV, and 1 more had a value in only one of the searches. Rearranged structures are only met by chance, and it met one over 0.1 eV below the usual search's lowest in none of those cases.", "In 4 random cases at steps, one more layer with a finer k-mesh and more vacuum changed barriers by a mean of 0.02 eV (4% of their mean size) and at most 0.05 eV, and adsorption energies by a mean of 0.01 eV (1% or less of their mean size) and at most 0.01 eV. It changed one case's Ehrlich–Schwoebel barriers by more, from +0.09 to -0.06 eV by a hop, and from -0.07 to -0.16 by exchange. Wider terraces weren't tried. "], "meanings": "An adsorption energy is from the clean slab and the free atom, and is negative where the atom binds. The terrace's hop runs along the step, between the first and second rows behind the edge's own. A barrier for descending counts from the lowest site at the brink, or from the terrace's if the brink has none. An Ehrlich–Schwoebel barrier is the descent's saddle less that of the terrace's hop. In an exchange the adatom takes the place of an atom of the edge, and pushes it out to the step's foot. Exchange on the terrace and along the foot isn't covered, though on some (100) faces it is the terrace's easier move.", "doubts": ["Some of these results are doubtful; see the notes after them."], "energies_eV": {"barrier for hopping on the terrace": {"r²SCAN+rVV10": 0.616, "PBEsol": 0.608, "RPBE": 0.571}, "barrier for hopping along the step's foot": {"r²SCAN+rVV10": 0.706, "PBEsol": 0.673, "RPBE": 0.642}, "barrier for descending by a hop": {"r²SCAN+rVV10": 1.664, "PBEsol": 1.921, "RPBE": 1.665}, "Ehrlich–Schwoebel barrier, by a hop": {"r²SCAN+rVV10": 1.95, "PBEsol": 2.081, "RPBE": 1.86}, "barrier for descending by exchange": {"r²SCAN+rVV10": 0.511, "PBEsol": 0.352, "RPBE": 0.417}, "Ehrlich–Schwoebel barrier, by exchange": {"r²SCAN+rVV10": 0.797, "PBEsol": 0.512, "RPBE": 0.612}, "energy at the step's foot, from the terrace": {"r²SCAN+rVV10": -0.375, "PBEsol": -0.442, "RPBE": -0.287}, "adsorption energy at the step's foot": {"r²SCAN+rVV10": -5.181, "PBEsol": -6.309, "RPBE": -4.941}, "adsorption energy in the rearranged structure": {"r²SCAN+rVV10": -5.52}}, "agreement_between_methods": ["The barrier for hopping along the step's foot spans 0.064 eV among these 3 methods, or 10% of their mean size.", "The adsorption energy at the step's foot spans 1.368 eV among these 3 methods, or 25% of their mean size.", "Of descent by a hop and descent by exchange, descent by exchange is lower in r²SCAN+rVV10, PBEsol and RPBE.", "They agree on the sign of each energy that more than one of them gives."], "rates_per_second": {"about": "At 25, 100, 250 and 400 °C, for crossing one copy of that saddle from the site that its barrier counts from, by transition-state theory with no tunnelling or recrossing. Every method takes r²SCAN+rVV10's prefactors, which treat the adatom alone, on a held slab, as a quantum harmonic oscillator. The prefactors haven't been checked against measurements, and an error of 0.1 eV in a barrier changes a rate 49-fold at 25 °C and 5.6-fold at 400 °C.", "hopping on the terrace": {"prefactor": "2.1e12, 2.1e12, 2.1e12, 2.1e12 (from vibrations of 1.9, 4.0 and 7.2 THz at the site, and 3.7 and 7.1 THz across the saddle)", "r²SCAN+rVV10": "8.0e1, 9.9e3, 2.4e6, 5.0e7", "PBEsol": "1.1e2, 1.3e4, 2.9e6, 5.8e7", "RPBE": "4.6e2, 4.0e4, 6.5e6, 1.1e8", "fastest_over_slowest": "5.8, 4.1, 2.7, 2.2"}, "hopping along the step's foot": {"prefactor": "3.0e12, 3.0e12, 3.0e12, 3.0e12 (from vibrations of 2.5, 3.1 and 6.7 THz at the site, and 2.7 and 6.5 THz across the saddle)", "r²SCAN+rVV10": "3.5e0, 8.7e2, 4.7e5, 1.5e7", "PBEsol": "1.3e1, 2.4e3, 9.7e5, 2.7e7", "RPBE": "4.2e1, 6.3e3, 1.9e6, 4.6e7", "fastest_over_slowest": "12, 7.3, 4.1, 3"}, "descending by a hop": {"prefactor": "3.7e12, 3.6e12, 3.6e12, 3.6e12 (from vibrations of 2.2, 3.9 and 7.2 THz at the site, and 3.6 and 4.7 THz across the saddle)", "r²SCAN+rVV10": "2.7e-16, 1.2e-10, 3.3e-4, 1.2e0", "PBEsol": "1.2e-20, 4.1e-14, 1.1e-6, 1.5e-2", "RPBE": "2.6e-16, 1.2e-10, 3.3e-4, 1.2e0", "fastest_over_slowest": "2.2e4, 3.0e3, 3.0e2, 84"}, "descending by exchange": {"prefactor": "2.1e12, 2.1e12, 2.1e12, 2.1e12 (assumed to be that for hopping on the terrace, so these rates may be tenfold off or more)", "r²SCAN+rVV10": "4.8e3, 2.6e5, 2.5e7, 3.1e8", "PBEsol": "2.3e6, 3.6e7, 8.4e8, 4.8e9", "RPBE": "1.8e5, 4.8e6, 2.0e8, 1.6e9", "fastest_over_slowest": "4.9e2, 1.4e2, 34, 16"}}, "sites_and_saddles_in_r²SCAN+rVV10": {"terrace site": {"nearest_neighbours_A": "1 Mo at 2.39, 1 Mo at 2.41, 1 Mo at 2.74, 1 Mo at 2.78", "distance_beyond_the_edge's_row_A": -3.72, "height_over_the_edge's_row_A": 1.92, "most_displaced_atom_of_the_slab": "Mo, by 0.14 Å", "adatom's_Bader_charge_e": -0.13, "adatom's_Hirshfeld_moment_muB": 0.0, "cell's_moment_muB": 1.26, "change_in_the_work_function_eV": -0.33, "atoms_around_the_adatom_A": "Mo 0.00 0.00 0.00; Mo 0.90 0.95 -2.00; Mo -0.93 -1.61 -1.53; Mo 1.77 -1.51 -1.45; Mo -1.79 0.95 -1.91; Mo 0.00 -0.72 -3.89; Mo 0.21 -4.02 -1.18"}, "saddle on the terrace": {"energy_over_the_terrace_site_eV": 0.616, "nearest_neighbours_A": "1 Mo at 2.32, 1 Mo at 2.36", "distance_beyond_the_edge's_row_A": -3.69, "height_over_the_edge's_row_A": 1.93, "most_displaced_atom_of_the_slab": "Mo, by 0.11 Å", "adatom's_Bader_charge_e": -0.08, "adatom's_Hirshfeld_moment_muB": 0.0, "cell's_moment_muB": 1.25, "change_in_the_work_function_eV": -0.28, "adatom's_rough_share_of_the_motion_along_the_path": 0.96, "atoms_around_the_adatom_A": "Mo 0.00 0.00 0.00; Mo -0.40 1.05 -2.03; Mo 0.51 -1.69 -1.57; Mo -2.14 -1.45 -1.52; Mo 2.28 0.92 -1.94; Mo -3.14 0.99 -1.98; Mo 3.22 -1.52 -1.55; Mo -1.31 -0.71 -3.88; Mo 1.42 -0.67 -3.88"}, "site at the brink": {"energy_over_the_terrace_site_eV": 0.902, "nearest_neighbours_A": "1 Mo at 2.30, 1 Mo at 2.35", "distance_beyond_the_edge's_row_A": -1.16, "height_over_the_edge's_row_A": 1.84, "most_displaced_atom_of_the_slab": "Mo, by 0.10 Å", "adatom's_Bader_charge_e": -0.01, "adatom's_Hirshfeld_moment_muB": -0.01, "cell's_moment_muB": 1.19, "change_in_the_work_function_eV": -0.36, "atoms_around_the_adatom_A": "Mo 0.00 0.00 0.00; Mo 0.66 0.99 -1.97; Mo -0.99 -1.50 -1.51; Ge 1.76 -1.55 -1.35; Mo -2.10 0.93 -1.88; Mo -0.24 -0.72 -3.83; Mo 3.37 0.93 -1.98"}, "saddle of the descent by a hop": {"energy_over_the_terrace_site_eV": 2.566, "nearest_neighbours_A": "1 Mo at 2.20", "distance_beyond_the_edge's_row_A": 0.85, "height_over_the_edge's_row_A": 1.81, "most_displaced_atom_of_the_slab": "Ge, by 0.13 Å", "adatom's_Bader_charge_e": 0.19, "adatom's_Hirshfeld_moment_muB": 2.4, "cell's_moment_muB": 3.48, "change_in_the_work_function_eV": -0.44, "adatom's_rough_share_of_the_motion_along_the_path": 0.94, "atoms_around_the_adatom_A": "Mo 0.00 0.00 0.00; Mo 1.11 0.51 -1.84; Ge -1.77 0.46 -1.77; Mo -0.05 2.93 -2.29; Mo -0.04 -1.26 -3.60; Ge 3.78 0.46 -1.77"}, "saddle of the descent by exchange": {"energy_over_the_terrace_site_eV": 1.413, "nearest_neighbours_A": "1 Mo at 2.33, 1 Ge at 2.51, 1 Mo at 2.58, 1 Mo at 2.77", "distance_beyond_the_edge's_row_A": -0.78, "height_over_the_edge's_row_A": 1.02, "most_displaced_atom_of_the_slab": "Ge, by 1.50 Å, with its neighbours 1 Mo at 2.51, 1 Mo at 2.59, 1 Mo at 2.61, 1 Mo at 2.86 Å", "adatom's_Bader_charge_e": -0.03, "adatom's_Hirshfeld_moment_muB": 0.06, "cell's_moment_muB": 1.36, "change_in_the_work_function_eV": -0.08, "adatom's_rough_share_of_the_motion_along_the_path": 0.51, "atoms_around_the_adatom_A": "Mo 0.00 0.00 0.00; Mo -1.05 1.69 -1.21; Ge 0.33 -2.45 -0.45; Mo 1.75 1.46 -1.22; Mo -2.46 -0.95 -0.83; Mo 0.78 -0.20 -3.00; Mo 2.80 -1.06 -0.84; Mo -1.87 -0.18 -3.06; Mo -1.05 -2.77 -2.62; Mo 1.78 -2.73 -2.60; Mo -3.75 1.45 -1.21"}, "site at the step's foot": {"energy_over_the_terrace_site_eV": -0.375, "nearest_neighbours_A": "1 Mo at 2.34, 1 Mo at 2.60, 1 Mo at 2.73, 1 Mo at 2.77", "distance_beyond_the_edge's_row_A": 2.55, "height_over_the_edge's_row_A": -0.17, "most_displaced_atom_of_the_slab": "Mo, by 0.14 Å", "adatom's_Bader_charge_e": -0.04, "adatom's_Hirshfeld_moment_muB": 0.01, "cell's_moment_muB": 1.29, "change_in_the_work_function_eV": -0.09, "atoms_around_the_adatom_A": "Mo 0.00 0.00 0.00; Mo 0.56 0.80 -2.13; Mo -1.27 -1.67 -1.53; Mo -1.13 2.47 -0.27; Mo 1.45 -1.78 -1.55; Ge 1.61 2.49 -0.09; Mo -2.25 0.80 -1.92; Mo 3.25 0.79 -1.96; Mo -0.42 -0.90 -3.96; Mo -0.37 3.30 -2.51"}, "saddle along the step's foot": {"energy_over_the_terrace_site_eV": 0.331, "nearest_neighbours_A": "1 Mo at 2.37, 1 Mo at 2.44, 1 Mo at 2.68", "distance_beyond_the_edge's_row_A": 2.57, "height_over_the_edge's_row_A": -0.14, "most_displaced_atom_of_the_slab": "Mo, by 0.17 Å", "adatom's_Bader_charge_e": 0.0, "adatom's_Hirshfeld_moment_muB": -0.01, "cell's_moment_muB": 1.11, "change_in_the_work_function_eV": -0.08, "adatom's_rough_share_of_the_motion_along_the_path": 0.93, "atoms_around_the_adatom_A": "Mo 0.00 0.00 0.00; Mo -0.44 0.87 -2.16; Mo 0.54 -1.75 -1.60; Mo 0.81 2.53 -0.30; Mo 2.33 0.77 -1.97; Ge -1.92 2.50 -0.14; Mo -2.15 -1.72 -1.62; Mo -3.10 0.78 -1.99; Mo 3.27 -1.76 -1.62"}, "rearranged structure": {"energy_over_the_terrace_site_eV": -0.713, "nearest_neighbours_A": "1 Mo at 2.54, 1 Mo at 2.61, 1 Ge at 2.64, 1 Mo at 2.68, 1 Mo at 2.70, 1 Mo at 2.77, 1 Mo at 3.02", "distance_beyond_the_edge's_row_A": 0.03, "height_over_the_edge's_row_A": 0.06, "most_displaced_atom_of_the_slab": "Ge, by 2.57 Å, with its neighbours 1 Mo at 2.59, 1 Mo at 2.61, 1 Mo at 2.64, 1 Mo at 2.83, 1 Mo at 3.05 Å", "adatom's_Bader_charge_e": -0.02, "adatom's_Hirshfeld_moment_muB": -0.02, "cell's_moment_muB": 1.1, "change_in_the_work_function_eV": 0.07, "atoms_around_the_adatom_A": "Mo 0.00 0.00 0.00; Mo 0.86 0.79 -2.26; Mo -0.92 -1.76 -1.70; Ge 0.84 -2.48 0.40; Mo -2.68 0.04 -0.06; Mo -0.89 2.51 -0.42; Mo 2.77 -0.02 -0.06; Mo -1.83 0.80 -2.26; Mo 1.81 2.46 -0.44; Mo 1.86 -1.71 -1.86"}}, "clean_surface": {"work_function_eV": {"r²SCAN+rVV10": 4.5, "PBEsol": 4.49, "RPBE": 4.24}, "largest_Hirshfeld_moment_of_an_atom_muB": {"r²SCAN+rVV10": 0.31, "PBEsol": 0.0, "RPBE": 0.0}}, "free_atom": {"moment_muB": {"r²SCAN+rVV10": 6.0, "PBEsol": 6.0, "RPBE": 6.0}}, "notes_on_the_results": {"doubts": ["The search met a structure in which the atom has gone beneath the surface, or displaced or reacted with its atoms, and which is 0.34 eV lower in r²SCAN+rVV10, 0.39 eV lower in PBEsol and 0.35 eV lower in RPBE. So any barriers are those of a metastable adatom, and the barrier to that structure, which wasn't calculated, may be lower.", "The separate search in PBEsol gave a lower barrier for descending by exchange. Its saddle isn't quite r²SCAN+rVV10's, so the difference may be a missed path's, and not the functional's.", "The clean slab is magnetic in r²SCAN+rVV10 (up to 0.31 μB on an atom), but not in PBEsol and RPBE. That magnetism may be an error of the functional, which its values then carry."]}, "run_times": ["r²SCAN+rVV10 relaxation of a bulk metal in the DFT code (1 atoms): 9 s on 8 vCPUs (AMD EPYC).", "r²SCAN+rVV10 relaxation of a clean slab (80 atoms): 4,160 s on 16 vCPUs (Intel Xeon).", "search for sites and paths on the learned potential PET-MAD-S v1.6.0 (81 atoms): 818 s on 8 vCPUs (AMD EPYC).", "r²SCAN+rVV10 single points that steer the search in the DFT code, 17 runs (81 atoms): 956 to 3,471 s each on 16 vCPUs (AMD EPYC, Intel Xeon).", "search for sites and paths on the learned potential PET-OMAD-S v1.0.0, corrected to the DFT points so far, 14 runs (81 atoms): 139 to 545 s each on 16 vCPUs (AMD EPYC, Intel Xeon).", "search for sites and paths on the learned potential PET-OMAD-S v1.0.0, corrected to the DFT points so far, 14 runs (81 atoms): 161 to 1,142 s each on 8 vCPUs (AMD EPYC, Intel Xeon).", "r²SCAN+rVV10 points that settle a minimum, and its search for lower states, in the DFT code, 5 runs (81 atoms): 1,030 to 5,410 s each on 16 vCPUs (AMD EPYC, Intel Xeon).", "r²SCAN+rVV10 points that settle a saddle, and its search for lower states, in the DFT code, 6 runs (81 atoms): 1,306 to 3,631 s each on 16 vCPUs (AMD EPYC, Intel Xeon).", "r²SCAN+rVV10 single point of a clean slab, with the search for lower states, in the DFT code (80 atoms): 4,852 s on 16 vCPUs (Intel Xeon).", "r²SCAN+rVV10 states of a free atom in the DFT code (1 atoms): 25 s on 8 vCPUs (AMD EPYC).", "r²SCAN+rVV10 single points for the adatom's vibrations in the DFT code, 6 runs (81 atoms): 920 to 2,632 s each on 16 vCPUs (AMD EPYC, AMD EPYC 9755, Intel Xeon).", "PBEsol relaxation of a bulk metal in the DFT code (1 atoms): 7 s on 8 vCPUs (AMD EPYC).", "PBEsol relaxation of a clean slab, 2 runs (80 atoms): 387 to 937 s each on 16 vCPUs (Intel Xeon).", "PBEsol single point of a clean slab, with the search for lower states, in the DFT code (80 atoms): 421 s on 16 vCPUs (Intel Xeon).", "PBEsol states of a free atom in the DFT code (1 atoms): 10 s on 8 vCPUs (AMD EPYC).", "PBEsol points that settle a minimum, and its search for lower states, in the DFT code, 4 runs (81 atoms): 428 to 980 s each on 16 vCPUs (AMD EPYC, AMD EPYC 9755, Intel Xeon, Intel Xeon 6975P-C).", "PBEsol points that settle a saddle, and its search for lower states, in the DFT code, 6 runs (81 atoms): 886 to 2,341 s each on 16 vCPUs (AMD EPYC, AMD EPYC 9755, Intel Xeon, Intel Xeon 6975P-C).", "PBEsol single points that steer the search in the DFT code, 3 runs (81 atoms): 201 to 603 s each on 16 vCPUs (AMD EPYC, Intel Xeon).", "PBEsol single points that steer the search in the DFT code, 4 runs (81 atoms): 15 to 18 s each on one H100.", "PBEsol points that settle a saddle, and its search for lower states, in the DFT code, 2 runs (81 atoms): 49 to 62 s each on one H100.", "RPBE relaxation of a bulk metal in the DFT code (1 atoms): 7 s on 8 vCPUs (AMD EPYC).", "RPBE relaxation of a clean slab, 2 runs (80 atoms): 110 to 696 s each on 16 vCPUs (AMD EPYC, Intel Xeon).", "RPBE single point of a clean slab, with the search for lower states, in the DFT code (80 atoms): 529 s on 16 vCPUs (Intel Xeon).", "RPBE states of a free atom in the DFT code (1 atoms): 9 s on 8 vCPUs (AMD EPYC).", "RPBE points that settle a minimum, and its search for lower states, in the DFT code, 4 runs (81 atoms): 813 to 2,214 s each on 16 vCPUs (AMD EPYC 9755, Intel Xeon, Intel Xeon 6975P-C).", "RPBE points that settle a saddle, and its search for lower states, in the DFT code, 6 runs (81 atoms): 548 to 6,085 s each on 16 vCPUs (AMD EPYC, AMD EPYC 9755, Intel Xeon).", "RPBE single points that steer the search in the DFT code, 6 runs (81 atoms): 239 to 569 s each on 16 vCPUs (AMD EPYC, Intel Xeon).", "RPBE single points that steer the search in the DFT code, 8 runs (81 atoms): 12 to 26 s each on one H100.", "RPBE points that settle a saddle, and its search for lower states, in the DFT code, 3 runs (81 atoms): 49 to 70 s each on one H100.", "r²SCAN+rVV10 points that settle a saddle, and its search for lower states, in the DFT code (81 atoms): 123 s on one H100.", "r²SCAN+rVV10 points that settle a minimum, and its search for lower states, in the DFT code (81 atoms): 74 s on one H100.", "PBEsol points that settle a minimum, and its search for lower states, in the DFT code (81 atoms): 33 s on one H100.", "RPBE points that settle a minimum, and its search for lower states, in the DFT code (81 atoms): 60 s on one H100."]}